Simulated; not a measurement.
{"material": "amorphous AlLuO₃ on InAs", "family": "amorphous insulators on silicon, germanium and other cubic channels", "design": {"channel": "InAs", "host": "Al", "guest": "Lu", "share": 0.5, "nitrogen": 0}, "what": "one cell of amorphous AlLuO₃", "formula": "Al22Lu22O66", "method": "Quenched from the melt with the learned potential PET-MAD, which also gave the vibrations, and relaxed with its cell in r²SCAN (our DFT code). The gap with vibrations is from one snapshot, so its difference from the gap at rest is noisy. A gap is at Γ. It passes over one filled level for every 20 anions, and up to as many empty ones that are spread over fewer than ten atoms. The optical permittivity is from r²SCAN in VASP.", "check_against_measurements": {"summary": "This method failed its check, against internal photoemission from one group on 12 channels and photoemission from seven groups on silicon. Between channels, a change in the insulator's conduction edge over the channel's valence edge was 0.68 eV off (root mean square), where 0.5 was allowed and predicting no change gives 0.70. A change of insulator was 0.69 eV off for electrons, against 0.64, and 0.87 for holes, against 0.92. Without silica, both were about twice as far off as predicting no change. Against internal photoemission, the conduction edges of insulators other than silica lay 0.5 eV too low on silicon, on average, and 0.5 eV too high on germanium. Barriers for holes were 0.7 eV too high on average, and Al₂O₃'s and HfO₂'s on silicon 0.9 to 2.3 eV too high. Nine of the alloy channels weren't compared, SiGe among them. The channel's gap, which the barrier for electrons subtracts, is unchecked, as are the density, the permittivity and the bonds.", "properties": {}}, "caveats": ["By our own rule, a cell is partly crystallised if its cations' strongest Bragg peak is over half a perfect crystal's. Glassy ones have 0.15 to 0.4 of it, and some lie between.", "The hybrid's gaps of these glasses can miss those of real films by about 2 eV either way. Silica's is 9.9 eV against a measured 8.9 (Afanas'ev and Stesmans, 2000)."], "quench_ps": 14.4, "partly_crystallised": false, "density_g_cm3": 6.832, "optical_permittivity_zz": 3.331, "gap_ev": {"r2scan": 4.308, "hse06": 5.403, "dielectric_dependent_pbe0": 6.629, "dielectric_dependent_pbe0_with_vibrations": 6.614}, "cations": {"Al": {"anions_around": 4.5, "median_bond_angstrom": 1.796}, "Lu": {"anions_around": 6.773, "median_bond_angstrom": 2.259}}, "largest_force_left_ev_angstrom": 0.037, "structure_from_learned_potential": {"lattice_angstrom": [[11.06, 0.0, 0.0], [0.0, 11.06, 0.0], [0.0, 0.0, 11.06]], "sites_fractional": [["Al", 0.6074, 0.3378, 0.671], ["O", 0.6016, 0.813, 0.4525], ["O", 0.4631, 0.0962, 0.7515], ["Lu", 0.3673, 0.9975, 0.505], ["O", 0.4755, 0.2874, 0.6037], ["Lu", 0.8789, 0.9837, 0.3826], ["O", 0.2215, 0.1085, 0.783], ["O", 0.0877, 0.6466, 0.5273], ["Lu", 0.7341, 0.4162, 0.3883], ["O", 0.766, 0.7048, 0.8494], ["O", 0.2678, 0.4346, 0.5085], ["O", 0.6325, 0.7183, 0.1], ["O", 0.9448, 0.4226, 0.3193], ["Lu", 0.2286, 0.5723, 0.6539], ["O", 0.3402, 0.872, 0.3596], ["Al", 0.1568, 0.71, 0.1859], ["Lu", 0.9951, 0.7, 0.8976], ["Lu", 0.6305, 0.8253, 0.2636], ["Lu", 0.0275, 0.0705, 0.7979], ["O", 0.9706, 0.8773, 0.8056], ["Lu", 0.5133, 0.5696, 0.1453], ["O", 0.5302, 0.075, 0.4842], ["O", 0.6461, 0.8928, 0.7017], ["Lu", 0.7821, 0.5549, 0.719], ["O", 0.0261, 0.6345, 0.2589], ["Al", 0.1032, 0.1155, 0.4983], ["O", 0.8253, 0.3851, 0.842], ["Al", 0.8138, 0.2235, 0.811], ["O", 0.3886, 0.6792, 0.5439], ["Lu", 0.9089, 0.6596, 0.4116], ["O", 0.6488, 0.2365, 0.7989], ["O", 0.6127, 0.2372, 0.0737], ["Lu", 0.7763, 0.9075, 0.8489], ["Al", 0.5015, 0.9161, 0.9972], ["Lu", 0.1394, 0.5008, 0.3778], ["O", 0.9195, 0.0103, 0.1753], ["Al", 0.9981, 0.2188, 0.0457], ["Al", 0.303, 0.3907, 0.1127], ["O", 0.2482, 0.645, 0.3099], ["O", 0.3494, 0.8985, 0.6715], ["O", 0.8492, 0.5611, 0.0408], ["O", 0.7341, 0.2742, 0.5828], ["Al", 0.3425, 0.0047, 0.7899], ["O", 0.0593, 0.1947, 0.2031], ["O", 0.4857, 0.9163, 0.1542], ["Lu", 0.7555, 0.1024, 0.1119], ["Al", 0.7524, 0.6817, 0.0075], ["O", 0.9721, 0.5544, 0.7826], ["O", 0.8776, 0.8116, 0.5387], ["O", 0.8641, 0.4648, 0.5505], ["Al", 0.3632, 0.7142, 0.3911], ["Al", 0.9448, 0.2624, 0.2973], ["O", 0.3898, 0.5968, 0.7855], ["Al", 0.4877, 0.4863, 0.8502], ["O", 0.5918, 0.5094, 0.9707], ["O", 0.3727, 0.0221, 0.955], ["Al", 0.8983, 0.3088, 0.578], ["O", 0.249, 0.0314, 0.1758], ["O", 0.6837, 0.0124, 0.2683], ["O", 0.6572, 0.4404, 0.2003], ["O", 0.1012, 0.099, 0.9941], ["Lu", 0.4934, 0.1957, 0.9185], ["Al", 0.598, 0.6402, 0.459], ["O", 0.4981, 0.6661, 0.3177], ["O", 0.2561, 0.1545, 0.5192], ["O", 0.4237, 0.3867, 0.2238], ["Lu", 0.2964, 0.2712, 0.693], ["O", 0.5882, 0.2543, 0.3449], ["Lu", 0.2928, 0.6829, 0.9398], ["Al", 0.0159, 0.401, 0.8147], ["O", 0.9613, 0.2614, 0.7228], ["O", 0.6043, 0.4786, 0.7355], ["O", 0.7422, 0.0087, 0.507], ["O", 0.6423, 0.993, 0.9726], ["O", 0.1628, 0.7198, 0.7849], ["Al", 0.9265, 0.8495, 0.1618], ["O", 0.8604, 0.8074, 0.0267], ["Al", 0.3367, 0.9006, 0.2016], ["Al", 0.6591, 0.1132, 0.393], ["O", 0.8767, 0.1542, 0.9484], ["Al", 0.0879, 0.0299, 0.2113], ["O", 0.1774, 0.4228, 0.202], ["Al", 0.2547, 0.1079, 0.0343], ["O", 0.4183, 0.3447, 0.8336], ["O", 0.7338, 0.6092, 0.3729], ["O", 0.3565, 0.5196, 0.0301], ["O", 0.8124, 0.1838, 0.3453], ["Lu", 0.0061, 0.4833, 0.1286], ["O", 0.6665, 0.6784, 0.6086], ["O", 0.815, 0.0718, 0.7478], ["Lu", 0.7441, 0.3998, 0.0184], ["O", 0.0825, 0.8572, 0.1846], ["O", 0.8413, 0.8136, 0.2905], ["O", 0.0714, 0.022, 0.3728], ["O", 0.0415, 0.3563, 0.9699], ["Lu", 0.6342, 0.0844, 0.6563], ["O", 0.4526, 0.8064, 0.8943], ["O", 0.1133, 0.6396, 0.0385], ["Al", 0.5622, 0.3127, 0.2028], ["O", 0.1641, 0.4067, 0.7418], ["O", 0.87, 0.2903, 0.1347], ["Al", 0.7154, 0.8405, 0.5624], ["O", 0.0026, 0.2409, 0.473], ["O", 0.2932, 0.775, 0.1156], ["O", 0.569, 0.4788, 0.4712], ["Lu", 0.0525, 0.8182, 0.6356], ["O", 0.3267, 0.2473, 0.0439], ["Lu", 0.4295, 0.3592, 0.4371], ["Lu", 0.4883, 0.7513, 0.7015], ["O", 0.0631, 0.0095, 0.6117]]}, "structure_after_r2scan": {"lattice_angstrom": [[11.03, 0.365, -0.083], [0.365, 10.925, 0.118], [-0.083, 0.118, 11.105]], "sites_fractional": [["Al", 0.6017, 0.3956, 0.6052], ["O", 0.5892, 0.8425, 0.4496], ["O", 0.4625, 0.1065, 0.7544], ["Lu", 0.4055, 0.9547, 0.5002], ["O", 0.4904, 0.2922, 0.6026], ["Lu", 0.8831, 0.9849, 0.3882], ["O", 0.2228, 0.1051, 0.7735], ["O", 0.0876, 0.6458, 0.5304], ["Lu", 0.7351, 0.437, 0.3613], ["O", 0.7707, 0.7124, 0.8458], ["O", 0.2654, 0.4069, 0.5254], ["O", 0.6267, 0.7452, 0.0805], ["O", 0.9338, 0.4213, 0.31], ["Lu", 0.1988, 0.5534, 0.6741], ["O", 0.3252, 0.8589, 0.3589], ["Al", 0.163, 0.695, 0.1909], ["Lu", 0.992, 0.7047, 0.8939], ["Lu", 0.6445, 0.8241, 0.2659], ["Lu", 0.0309, 0.0753, 0.798], ["O", 0.9655, 0.8838, 0.8018], ["Lu", 0.4979, 0.5999, 0.1266], ["O", 0.5179, 0.0975, 0.4618], ["O", 0.6377, 0.9104, 0.6975], ["Lu", 0.7888, 0.5599, 0.7161], ["O", 0.0287, 0.6306, 0.2638], ["Al", 0.1168, 0.1099, 0.4941], ["O", 0.8318, 0.3983, 0.8395], ["Al", 0.8083, 0.236, 0.8075], ["O", 0.4297, 0.6897, 0.5323], ["Lu", 0.9103, 0.6602, 0.4175], ["O", 0.658, 0.2534, 0.8612], ["O", 0.6019, 0.2375, 0.0932], ["Lu", 0.7698, 0.9235, 0.8396], ["Al", 0.516, 0.8897, 0.0094], ["Lu", 0.1425, 0.4822, 0.3837], ["O", 0.9245, 0.0097, 0.1736], ["Al", 0.9954, 0.2134, 0.0446], ["Al", 0.297, 0.3781, 0.122], ["O", 0.2533, 0.622, 0.3182], ["O", 0.3677, 0.891, 0.6802], ["O", 0.8312, 0.5546, 0.0442], ["O", 0.7398, 0.2934, 0.6046], ["Al", 0.3526, 0.0044, 0.7896], ["O", 0.0589, 0.1901, 0.2004], ["O", 0.4843, 0.9134, 0.1633], ["Lu", 0.7546, 0.1015, 0.1003], ["Al", 0.7549, 0.6919, 0.0038], ["O", 0.983, 0.557, 0.7747], ["O", 0.8742, 0.8203, 0.5376], ["O", 0.8712, 0.4756, 0.5436], ["Al", 0.3648, 0.7002, 0.3867], ["Al", 0.9422, 0.2581, 0.2918], ["O", 0.3741, 0.5893, 0.7803], ["Al", 0.4873, 0.4762, 0.8371], ["O", 0.5752, 0.5215, 0.9599], ["O", 0.3769, 0.0092, 0.9535], ["Al", 0.904, 0.3141, 0.5745], ["O", 0.2482, 0.0229, 0.1728], ["O", 0.69, 0.0179, 0.2648], ["O", 0.6302, 0.4561, 0.1921], ["O", 0.1064, 0.0966, 0.9866], ["Lu", 0.4954, 0.1881, 0.9327], ["Al", 0.5897, 0.6562, 0.464], ["O", 0.5027, 0.6739, 0.3093], ["O", 0.2751, 0.1331, 0.5023], ["O", 0.4012, 0.35, 0.2466], ["Lu", 0.3063, 0.2667, 0.6992], ["O", 0.6043, 0.2745, 0.3557], ["Lu", 0.2881, 0.6767, 0.938], ["Al", 0.0091, 0.3954, 0.8217], ["O", 0.9618, 0.2618, 0.7228], ["O", 0.5999, 0.4962, 0.7252], ["O", 0.7344, 0.022, 0.5073], ["O", 0.6385, 0.9893, 0.9751], ["O", 0.1569, 0.7207, 0.787], ["Al", 0.9361, 0.8466, 0.1638], ["O", 0.8662, 0.8053, 0.0305], ["Al", 0.3372, 0.8878, 0.2025], ["Al", 0.6629, 0.1201, 0.3855], ["O", 0.884, 0.1519, 0.9407], ["Al", 0.0907, 0.0231, 0.214], ["O", 0.1687, 0.4128, 0.2078], ["Al", 0.2584, 0.0999, 0.032], ["O", 0.4144, 0.342, 0.8363], ["O", 0.727, 0.6353, 0.3662], ["O", 0.3463, 0.5108, 0.0462], ["O", 0.8227, 0.183, 0.3589], ["Lu", 0.9985, 0.4849, 0.1286], ["O", 0.6746, 0.6943, 0.6038], ["O", 0.8012, 0.087, 0.7419], ["Lu", 0.7241, 0.3936, 0.0066], ["O", 0.0932, 0.8496, 0.1886], ["O", 0.8511, 0.8175, 0.2918], ["O", 0.0732, 0.0176, 0.3739], ["O", 0.0357, 0.356, 0.9777], ["Lu", 0.6251, 0.1216, 0.6504], ["O", 0.455, 0.7832, 0.9079], ["O", 0.1101, 0.6416, 0.0408], ["Al", 0.5523, 0.3226, 0.2137], ["O", 0.1594, 0.389, 0.7576], ["O", 0.8571, 0.2812, 0.1324], ["Al", 0.7082, 0.858, 0.5617], ["O", 0.0178, 0.2481, 0.4736], ["O", 0.3079, 0.7519, 0.1244], ["O", 0.5909, 0.4903, 0.4792], ["Lu", 0.0492, 0.8235, 0.6348], ["O", 0.3233, 0.2394, 0.0434], ["Lu", 0.4022, 0.2718, 0.4336], ["Lu", 0.4987, 0.7347, 0.7159], ["O", 0.0655, 0.012, 0.609]]}, "run_times": ["r²SCAN and HSE06 on the channel's crystal in our DFT code (8 atoms): 52 s on 16 vCPUs (AMD EPYC).", "melt, quench and vibrations of the glass with PET-MAD, 6 runs (110 atoms): 2,992 to 3,443 s each on 4 vCPUs (AMD EPYC).", "r²SCAN relaxation of the glass in our DFT code, 6 runs (110 atoms): 153 to 963 s each on 16 vCPUs (AMD EPYC, Intel Xeon).", "levels of the glass in our DFT code, once with HSE06 and twice with dielectric-dependent PBE0, 6 runs (110 atoms): 305 to 1,086 s each on 16 vCPUs (AMD EPYC, Intel Xeon).", "melt and quench of the insulator on the channel with PET-MAD, 10 runs (265 atoms): 552 to 3,161 s each on 16 vCPUs (AMD EPYC, Intel Xeon).", "r²SCAN relaxation of the stack in our DFT code, 10 runs (265 atoms): 304 to 1,078 s each on 16 vCPUs (AMD EPYC, Intel Xeon)."]}